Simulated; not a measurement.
{"formula": "Y5Ag2Sb", "space_group": "I4/mcm", "property": "Bader charges", "method": {"name": "r²SCAN, with Bader's analysis of the density", "program": "our DFT code", "known_error": "In our tests on over 100 crystals, our DFT code's and VASP's mean charges of an element differed by 0.01 e in the median, and by about 0.3 e at most, in perchlorates, where our DFT code's match a calculation with all the electrons."}, "notes": ["Sites are numbered by element in the order of the structure's list, and are given only where an element's atoms differ by 0.05 e or more.", "A Bader charge is not an oxidation state: in a salt it's usually smaller, and in an alloy it also counts how the atoms share the space.", "Our own script averages the atoms' charges, and gives any maximum of the density on a bond between two like atoms of a non-metal or metalloid to those atoms.", "Electrons between the atoms, as in an electride, count as an atom's unless the density has a maximum there.", "The values leave out spin–orbit coupling."], "structure": {"cell": {"a": 8.094, "c": 13.136}, "sites": [["Y", "4c", 0, 0, 0], ["Y", "16l", 0.1554, 0.6554, 0.1466], ["Ag", "8h", 0.3663, 0.8663, 0], ["Sb", "4a", 0, 0, 0.25]], "relaxed_in": "r²SCAN", "starting_structure": "a calculated one from the Alexandria database"}, "values": {"mean_charges_e": {"Y": 1.36, "Ag": -2.12, "Sb": -2.25}, "charges_of_unlike_sites_e": {"Y1": 1.48, "Y2": 1.33}, "mean_basin_volumes_Å3": {"Y": 19.8, "Ag": 34.4, "Sb": 44.1}, "electrons_outside_the_atoms_per_formula_unit": 0.33}, "ground_state": {"method": "r²SCAN", "program": "our DFT code", "energy_above_hull_meV_per_atom": 17, "magnetic_order": "none"}, "notes_on_the_results": {"notes": ["The density has maxima away from the nuclei, whose 0.33 electrons per formula unit belong to no atom."]}, "run_times": {"this_property": ["Our DFT code, r²SCAN single point with Bader charges (16 atoms, 200 k-points): 63 s on 4 vCPUs (Intel Xeon)."]}}